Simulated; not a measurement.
{"title": "Cl(g) + H* → HCl(g), at a surface Si atom at a step's edge on H-covered Si(001)-2×1 with unrebonded SB steps", "sort": "abstraction by a radical", "process": "epitaxy on Si from the vapour, or its doping, pretreatment or contamination", "equation": "Cl(g) + H* → HCl(g)", "surface": "H-covered Si(001)-2×1 with unrebonded SB steps: a strip of the top layer, three dimers long, that repeats every eight surface spacings. The steps cross its dimer rows, and each atom of their edges keeps a dangling bond. Each dangling bond bears H. The site is a surface Si atom at a step's edge. In the equation, * marks a group on the surface.", "molecules": ["atomic chlorine"], "series": [{"series": "abstraction by a radical, as the face changes (reaction: Cl(g) + H* → HCl(g); crystal: Si; cover of the other sites: H)", "what_changes": "the face", "here": "(001)-2×1 with unrebonded SB steps, at a surface Si atom at a step's edge"}, {"series": "abstraction by a radical, as the reaction changes (crystal: Si; face: (001)-2×1 with unrebonded SB steps; cover of the other sites: H; at a surface Si atom at a step's edge)", "what_changes": "the reaction", "here": "Cl(g) + H* → HCl(g)"}], "method": {"slab": "The slab has 7 atomic layers, and was built at the bulk's r²SCAN+rVV10 lattice constants. Its lowest two layers are held, as is the underside's ending of H. The top's reconstruction and cover were chosen, and weren't tested against others. For this record DFT relaxed all but the 128 held atoms of the slab's 304 (Si₂₀₄H₁₀₀), in a periodic cell of 15.37 by 30.75 Å at 90° (4.73 nm²) that is 25 Å high.", "dft": "Plane-wave PAW DFT in our DFT code, with a cutoff of 510 eV (around which the plane waves fade out), the single k-point (0.25, 0.25), Gaussian smearing of 0.02 eV and a dipole correction. Each gas is one molecule in a box, at the same cutoff. Structures were converged on r²SCAN+rVV10's own forces, to 0.03 eV/Å unless a doubt says otherwise, by our optimiser, in which a learned potential only chooses the next point. Each energy is then a single point with a search for lower electronic states, magnetic ones included. The values in HSE06-D3(BJ), rev-vdW-DF2 and RPBE are such single points on r²SCAN+rVV10's structures, and not those methods' own minima or saddles. RPBE has no dispersion term, so can put a state that dispersion binds, as it does a large adsorbed molecule, far too high.", "search": "Paths were searched with the potential PET-MAD (PET-MAD-S 1.6, learned from r²SCAN without spin), with D3(BJ) added. From 1 choice of reacting atoms it relaxed 101 poses with the bonds half made, tried to climb from 7 of them to saddles, and drove the bonds from 10 other starts, and found 16 paths, repeats included. 2 of the lowest paths were then tried in DFT. The record gives one that runs downhill from the gas if there is one, and otherwise the lowest, preferring those without side reactions. Each saddle has a negative curvature in DFT, and was followed down on both sides. A lower path, or another reaction altogether, may exist. Any barrier between the gas and the path's start wasn't searched for in DFT.", "clusters": "A value “on a cluster” is the slab's in HSE06-D3(BJ), plus the named method's less HSE06-D3(BJ)'s on H26ClSi16, which is cut from each structure around the reacting atoms, with H on its 20 cut bonds. A gas is its own cluster. Those runs are our DFT code's, all-electron and scalar-relativistic, with the functionals in x2c-TZVPPall with added diffuse functions, and with no counterpoise correction. Whatever the cluster leaves out, such as most of a molecule's binding by dispersion, stays the hybrid's. As a test of the cut, the change from r²SCAN+rVV10 to HSE06-D3(BJ) in the barrier differs by 0.05 eV between cluster and slab, or 5% of that value.", "zero_point_terms": "They are harmonic, from the vibrations of 7 atoms at and around the reacting bonds, with all the others held. Each is for r²SCAN+rVV10's own states, and needn't suit a method whose value is between others. ", "warnings": "The optimiser's points go through the program's interface for dynamics, which can warn of a trajectory's energy whenever the search jumps to an unrelated structure. A real change of electronic state at a given structure shows against its single point, and is then listed as a doubt."}, "known_errors": ["This sort of step missed our check against measurements. Against 3 measured activation energies for an H atom to take hydrogen from silicon or diamond, with zero-point terms added and the lowest of our mechanisms for each, r²SCAN+rVV10 was off by 0.15 eV on average (131% of their mean size), and too low in each. Most of that error is diamond's, as silicon has almost no barrier.", "In 94 random steps of this kind, a second search with two to four times the tries found a path more than 0.1 eV lower, or one with no barrier, in 6, where barriers averaged 1.0 eV. Six slower ones hadn't ended, and neither search can find a mechanism that wasn't among its routes.", "On our structures, mostly of non-metals, VASP's single points repeated 133 of r²SCAN+rVV10's barriers to 0.008 eV on average (1% of their mean size), and 159 reaction energies to 0.012 eV (1%). A finer k-mesh moved such values by under 0.01 eV on average (under 1%), and by 0.17 eV at most.", "Energies are electronic ones, extrapolated to no smearing, with no zero-point, thermal or entropy terms and no spin–orbit coupling. They hold for this slab and coverage, and the slab's size wasn't varied for this case."], "doubts": ["Some of these results are doubtful; see the notes after them."], "reacting_bonds": {"site_and_mechanism": "the radical bonds to the H atom", "bonds_to_form": ["Cl305–H303"], "bonds_to_break": ["Si27–H303"]}, "outcome": "One saddle was found on the path.", "values": [{"quantity": "barrier", "definition": "The energy of the saddle less that of the adsorbed complex. The path itself starts 0.26 eV above the latter, and no barrier between those two was calculated.", "eV": {"r²SCAN+rVV10": 1.01, "HSE06-D3(BJ)": 1.13, "rev-vdW-DF2": 0.88, "RPBE": 0.92, "ωB97M-V on a cluster": 1.27}, "agreement": "The slab's 3 methods with dispersion span 0.25 eV, or 25% of r²SCAN+rVV10's value.", "zero_point_term_to_add_eV": {"r²SCAN+rVV10": -0.09}}, {"quantity": "saddle's energy from the gas", "definition": "The energy of the saddle less that of the reactants apart. It's negative where the saddle lies below the gas's level.", "eV": {"r²SCAN+rVV10": -0.88, "HSE06-D3(BJ)": -0.75, "rev-vdW-DF2": -1.02, "RPBE": -0.56, "ωB97M-V on a cluster": -0.54}, "agreement": "The slab's 3 methods with dispersion agree on the sign, and span 0.27 eV, or 31% of r²SCAN+rVV10's value. RPBE, without dispersion, has the same sign as r²SCAN+rVV10.", "zero_point_term_to_add_eV": {"r²SCAN+rVV10": -0.06}}, {"quantity": "reverse barrier", "definition": "The energy of the saddle less that of the path's end.", "eV": {"r²SCAN+rVV10": 0.48, "HSE06-D3(BJ)": 0.66, "rev-vdW-DF2": 0.37, "RPBE": 0.58, "ωB97M-V on a cluster": 0.65}, "agreement": "The slab's 3 methods with dispersion span 0.29 eV, or 60% of r²SCAN+rVV10's value.", "zero_point_term_to_add_eV": {"r²SCAN+rVV10": -0.05}}, {"quantity": "adsorption energy, with the surface already a radical", "definition": "The energy of the adsorbed complex less that of the reactants apart. In that state the surface already has unpaired spins, so the gas isn't merely adsorbed. Only places near the reacting sites were searched.", "eV": {"r²SCAN+rVV10": -1.89, "HSE06-D3(BJ)": -1.88, "rev-vdW-DF2": -1.9, "RPBE": -1.48, "ωB97M-V on a cluster": -1.81}, "agreement": "The slab's 3 methods with dispersion agree on the sign, and span 0.02 eV, or 1% of r²SCAN+rVV10's value. RPBE, without dispersion, has the same sign as r²SCAN+rVV10.", "zero_point_term_to_add_eV": {"r²SCAN+rVV10": 0.04}}, {"quantity": "reaction energy", "definition": "The energy of the products apart less that of the reactants apart. It's negative where the step releases energy. The surface after was relaxed from this path's end, and may not be in its lowest form.", "eV": {"r²SCAN+rVV10": -1.13, "HSE06-D3(BJ)": -1.13, "rev-vdW-DF2": -1.15, "RPBE": -1.18, "ωB97M-V on a cluster": -1.0}, "agreement": "The slab's 3 methods with dispersion agree on the sign, and span 0.02 eV, or 2% of r²SCAN+rVV10's value. RPBE, without dispersion, has the same sign as r²SCAN+rVV10.", "zero_point_term_to_add_eV": {"r²SCAN+rVV10": -0.03}}, {"quantity": "reaction energy before anything leaves", "definition": "The energy of the path's end less that of the reactants apart.", "eV": {"r²SCAN+rVV10": -1.37, "HSE06-D3(BJ)": -1.4, "rev-vdW-DF2": -1.39, "RPBE": -1.14, "ωB97M-V on a cluster": -1.19}, "agreement": "The slab's 3 methods with dispersion agree on the sign, and span 0.03 eV, or 2% of r²SCAN+rVV10's value. RPBE, without dispersion, has the same sign as r²SCAN+rVV10.", "zero_point_term_to_add_eV": {"r²SCAN+rVV10": -0.01}}, {"quantity": "desorption energy of what leaves", "definition": "The energy of the products apart less that of the path's end. It includes the surface's relaxation afterwards, and no barrier to it was searched for.", "eV": {"r²SCAN+rVV10": 0.24, "HSE06-D3(BJ)": 0.27, "rev-vdW-DF2": 0.25, "RPBE": -0.03, "ωB97M-V on a cluster": 0.19}, "agreement": "The slab's 3 methods with dispersion agree on the sign, and span 0.03 eV, or 13% of r²SCAN+rVV10's value.", "zero_point_term_to_add_eV": {"r²SCAN+rVV10": -0.02}}], "rate_constants": {"about": "log₁₀ of rates in s⁻¹ over one saddle at one site, by harmonic transition-state theory. Each takes its method's energies, and r²SCAN+rVV10's quantum vibrations of the atoms that the zero-point terms cover, with those under 50 cm⁻¹ raised to that. The spread is that of the methods with dispersion. It isn't the whole error, since tunnelling, other paths, anharmonic motion and the other atoms' entropy are left out. None is given where a barrier is too low for the theory, or from a molecule that the method binds by under 3kT. They haven't been checked against measurements, and aren't rates of growth or etching.", "tables": [{"of": "From the adsorbed complex over the saddle. The molecule can desorb instead, so this doesn't rank gases by how readily they react. ", "rates": [{"celsius": 400, "log10_per_second": {"r²SCAN+rVV10": 6.9, "HSE06-D3(BJ)": 6.0, "rev-vdW-DF2": 7.9, "RPBE": 7.6, "ωB97M-V on a cluster": 5.0}, "spread_in_decades": 2.9}, {"celsius": 600, "log10_per_second": {"r²SCAN+rVV10": 8.6, "HSE06-D3(BJ)": 7.9, "rev-vdW-DF2": 9.4, "RPBE": 9.1, "ωB97M-V on a cluster": 7.1}, "spread_in_decades": 2.3}, {"celsius": 800, "log10_per_second": {"r²SCAN+rVV10": 9.7, "HSE06-D3(BJ)": 9.1, "rev-vdW-DF2": 10.3, "RPBE": 10.1, "ωB97M-V on a cluster": 8.4}, "spread_in_decades": 1.9}, {"celsius": 1000, "log10_per_second": {"r²SCAN+rVV10": 10.4, "HSE06-D3(BJ)": 9.9, "rev-vdW-DF2": 10.9, "RPBE": 10.7, "ωB97M-V on a cluster": 9.3}, "spread_in_decades": 1.6}]}, {"of": "Backwards from the path's end over the saddle. The molecule can desorb instead, so this doesn't rank gases by how readily they react.", "rates": [{"celsius": 400, "log10_per_second": {"r²SCAN+rVV10": 9.0, "HSE06-D3(BJ)": 7.7, "rev-vdW-DF2": 9.8, "RPBE": null, "ωB97M-V on a cluster": null}}, {"celsius": 600, "log10_per_second": {"r²SCAN+rVV10": null, "HSE06-D3(BJ)": 8.8, "rev-vdW-DF2": 10.4, "RPBE": null, "ωB97M-V on a cluster": null}}]}]}, "notes": ["In the potential, 1 of the 16 paths that were found reached the product with no saddle.", "HSE06-D3(BJ)'s values, and those on a cluster that build on them, are less sure, since the program warned of the adsorbed complex (dispersion reference change)."], "states": {"about": "All of these are r²SCAN+rVV10's, unless a key names another method. An atom's number is its place in the cell, and a bonded neighbour is any atom within about 1.3 times the sum of the covalent radii, which at a saddle can be a mere contact. Energies count from the surface before the step, with any arriving gas far away. An imaginary wavenumber is from DFT's curvature along a direction that the optimiser's model gave, so its size is a lower limit. Stiff vibrations are the harmonic ones above 1300 cm⁻¹, of the atoms around the reacting bonds alone. Bader's charges are left out where their basins were doubtful, and on a slab with covalent bonds between like atoms, where their signs can mislead. Löwdin's are on another scale, and are too positive by the electrons that their orbitals miss, as their mean shows. Atoms' moments are Hirshfeld's. A slab's gap and edges are those of the whole thin slab at its k-points, surface states and underside included, so they aren't the material's own. Those points omit Γ, so they can overstate even the slab's gap, and serve only to compare states. Where a molecule has no bound empty level, its LUMO is a state of its box. The dipole is the whole cell's, and is positive where its positive end is on top.", "in_order": [{"state": "the surface before the step", "is": "a minimum", "lengths_Å": {"Si27–H303": 1.5}, "stiff_vibrations_per_cm": [2137, 2161], "bonded_neighbours_Å": {"Si27": "H303 1.50, Si59 2.34, Si3 2.36, Si58 2.36", "H303": "Si27 1.50"}, "loewdin_charges_e": {"Si27": 0.14, "H303": -0.05, "mean of all atoms": 0.04}, "gap_eV": {"r²SCAN+rVV10": 1.98, "HSE06-D3(BJ)": 2.43}, "band_edges_from_the_vacuum_eV": {"r²SCAN+rVV10": {"highest_filled": -5.4, "lowest_empty": -3.42}, "HSE06-D3(BJ)": {"highest_filled": -5.65, "lowest_empty": -3.22}}, "dipole_e_Å": 0.44}, {"state": "the arriving gas", "is": "an atom of Cl", "bonded_neighbours_Å": {"Cl305": "none"}, "loewdin_charges_e": {"Cl305": 0.01, "mean of all atoms": 0.01}, "moments_muB": {"molecule": 1.0, "Cl305": 1.0}}, {"state": "the adsorbed complex", "is": "a minimum off the path, the lowest that was found with the gas whole, which may lie at another site", "energy_eV": -1.89, "lengths_Å": {"Cl305–Si26": 2.12, "Cl305–Si27": 3.43}, "stiff_vibrations_per_cm": [2158, 2171], "bonded_neighbours_Å": {"Si26": "H294 1.49, Cl305 2.12, Si2 2.38, Si58 2.39", "Si27": "H303 1.49, Si59 2.33, Si3 2.36, Si58 2.37", "Cl305": "Si26 2.12"}, "loewdin_charges_e": {"Si26": 0.43, "Si27": 0.15, "Cl305": -0.28, "mean of all atoms": 0.04}, "moments_muB": {"cell": 1.0, "Si57": 0.42}, "gap_eV": {"r²SCAN+rVV10": 0.97, "HSE06-D3(BJ)": 1.29}, "dipole_e_Å": 0.25, "other_bonds_since_the_reactants": "Si26–Cl305 formed, and Si26–Si57 parted"}, {"state": "the path's start", "is": "a minimum", "energy_eV": -1.64, "lengths_Å": {"Cl305–H303": 2.79, "Si27–H303": 1.49}, "other_bonds_since_the_reactants": "Si27–Cl305 formed, and Si27–Si58 parted"}, {"state": "the saddle", "is": "a saddle", "energy_eV": -0.88, "lengths_Å": {"Cl305–H303": 1.99, "Si27–H303": 1.55}, "angles_deg": {"Si27–H303–Cl305": 107}, "imaginary_wavenumber_per_cm": 361, "stiff_vibrations_per_cm": [1779, 2182], "bonded_neighbours_Å": {"Si27": "H303 1.55, Si59 2.34, Si3 2.34, Si58 2.40", "H303": "Si27 1.55", "Cl305": "none"}, "loewdin_charges_e": {"Si27": 0.2, "H303": 0.03, "Cl305": -0.34, "mean of all atoms": 0.04}, "moments_muB": {"cell": 1.0, "Cl305": 0.44, "Si27": 0.14}, "gap_eV": {"r²SCAN+rVV10": 0.33, "HSE06-D3(BJ)": 0.72}, "dipole_e_Å": 0.11}, {"state": "the path's end", "is": "a minimum", "energy_eV": -1.37, "lengths_Å": {"Cl305–H303": 1.31, "Si27–H303": 2.4}, "stiff_vibrations_per_cm": [2169, 2461], "bonded_neighbours_Å": {"Si27": "Si59 2.32, Si3 2.34, Si58 2.35", "H303": "Cl305 1.31", "Cl305": "H303 1.31"}, "loewdin_charges_e": {"Si27": -0.01, "H303": 0.21, "Cl305": -0.21, "mean of all atoms": 0.04}, "moments_muB": {"cell": 1.0, "Si27": 0.49}, "gap_eV": {"r²SCAN+rVV10": 1.06, "HSE06-D3(BJ)": 1.4}, "dipole_e_Å": 0.25}, {"state": "the surface after the step", "is": "a minimum", "stiff_vibrations_per_cm": [2161], "bonded_neighbours_Å": {"Si27": "Si59 2.32, Si3 2.34, Si58 2.35"}, "loewdin_charges_e": {"Si27": 0.01, "mean of all atoms": 0.04}, "moments_muB": {"cell": 1.0, "Si27": 0.58}, "gap_eV": {"r²SCAN+rVV10": 1.18, "HSE06-D3(BJ)": 1.52}, "band_edges_from_the_vacuum_eV": {"r²SCAN+rVV10": {"highest_filled": -5.1, "lowest_empty": -3.92}, "HSE06-D3(BJ)": {"highest_filled": -5.29, "lowest_empty": -3.77}}, "dipole_e_Å": 0.44}, {"state": "the leaving gas", "is": "a molecule of HCl", "lengths_Å": {"Cl305–H303": 1.28}, "stiff_vibrations_per_cm": [2970], "bonded_neighbours_Å": {"H303": "Cl305 1.28", "Cl305": "H303 1.28"}, "loewdin_charges_e": {"H303": 0.28, "Cl305": -0.19, "mean of all atoms": 0.05}, "homo_lumo_gap_eV": {"r²SCAN+rVV10": 7.77, "HSE06-D3(BJ)": 8.29}}]}, "structures": {"about": "Positions in Å of the reacting groups and the atoms that hold them, with the vacuum along +z. The slab is periodic in its plane, so two bonded atoms may be printed a cell apart. The minima and saddles are r²SCAN+rVV10's.", "the path's start": "Si3 8.54 15.46 15.15; Si27 8.22 13.29 14.36; Si58 5.64 13.50 12.35; Si59 9.62 13.34 12.45; H303 6.86 12.67 14.31; Cl305 9.14 12.09 15.82", "the saddle": "Si3 8.39 15.39 15.01; Si27 7.75 13.52 13.75; Si58 5.73 13.48 12.46; Si59 9.62 13.36 12.35; H303 7.48 12.24 14.57; Cl305 8.94 12.11 15.92", "the path's end": "Si3 8.41 15.40 15.01; Si27 7.76 13.56 13.71; Si58 5.75 13.47 12.49; Si59 9.62 13.38 12.33; H303 8.45 12.22 15.57; Cl305 9.08 11.81 16.65"}, "notes_on_the_results": {"doubts": ["In the adsorbed complex the surface's own atoms have moments of 0.9 μB in all, where they had almost none. So an electron has already passed, or a bond has opened, and any value that counts from that state isn't from the unreacted gas.", "By the adsorbed complex, Si26–Si57 parted too. The equation doesn't show that, and the energies include it.", "By the path's start, Si27–Si58 parted too. The equation doesn't show that, and the energies include it.", "One of the potential's lowest adsorbed complexes reacted as DFT relaxed it, by this step or another, so there may be a way with no barrier, or a deeper well before the saddle.", "In the adsorbed complex, from which the barrier counts, the gas is bonded to Si26 and not to the reacting site. It binds there by 1.89 eV in r²SCAN+rVV10, so much of that value may be its release, and not the reaction's own barrier."]}, "run_times": ["relaxations with the learned potential PET-MAD and D3(BJ) (304 atoms): 45 s on 8 vCPUs (AMD EPYC).", "search for the step's paths with the learned potential PET-MAD and D3(BJ) (305 atoms): 5,406 s on 16 vCPUs (AMD EPYC).", "r²SCAN+rVV10 relaxation in our DFT code, with the learned potential PET-MAD choosing the steps (304 atoms): 125 s on 16 vCPUs (AMD EPYC).", "a run of our DFT code that needed more memory, 19 runs (303 to 305 atoms): 136 to 1,524 s each on 16 vCPUs (AMD EPYC).", "r²SCAN+rVV10 single point in our DFT code, with a search for lower electronic states, 8 runs (303 to 305 atoms): 234 to 580 s each on 32 vCPUs (AMD EPYC, Intel Xeon).", "r²SCAN+rVV10 relaxation of a molecule in our DFT code, with the learned potential PET-MAD choosing the steps, 2 runs (1 to 2 atoms): 25 to 79 s each on 8 vCPUs (AMD EPYC).", "r²SCAN+rVV10 single point of a molecule in our DFT code, with a search for lower electronic states, 2 runs (1 to 2 atoms): 24 to 112 s each on 8 vCPUs (AMD EPYC).", "r²SCAN+rVV10 search for saddles and their ends in our DFT code, with the learned potential PET-MAD choosing the steps (305 atoms): 8,360 s on 32 vCPUs (AMD EPYC).", "r²SCAN+rVV10 relaxation in our DFT code, with the learned potential PET-MAD choosing the steps, 4 runs (303 to 305 atoms): 328 to 1,205 s each on 32 vCPUs (AMD EPYC, Intel Xeon).", "rev-vdW-DF2 single point of a molecule in our DFT code, with a search for lower electronic states, 2 runs (1 to 2 atoms): 16 to 89 s each on 8 vCPUs (AMD EPYC).", "RPBE single point of a molecule in our DFT code, with a search for lower electronic states, 2 runs (1 to 2 atoms): 7 to 29 s each on 8 vCPUs (AMD EPYC).", "HSE06-D3(BJ) single point of a molecule in our DFT code, with a search for lower electronic states, 2 runs (1 to 2 atoms): 17 to 28 s each on 8 vCPUs (AMD EPYC, Intel Xeon).", "rev-vdW-DF2 single point in our DFT code, with a search for lower electronic states (304 atoms): 166 s on 32 vCPUs (AMD EPYC).", "RPBE single point in our DFT code, with a search for lower electronic states (304 atoms): 192 s on 16 vCPUs (AMD EPYC).", "HSE06-D3(BJ) single point in our DFT code, with a search for lower electronic states (304 atoms): 53 s on one H200.", "rev-vdW-DF2 single points on 4 structures in our DFT code, with a search for lower electronic states (305 atoms): 980 s on 32 vCPUs (Intel Xeon).", "RPBE single points on 4 structures in our DFT code, with a search for lower electronic states (305 atoms): 1,421 s on 16 vCPUs (AMD EPYC).", "HSE06-D3(BJ) single points on 4 structures in our DFT code, with a search for lower electronic states (305 atoms): 164 s on one H200.", "r²SCAN+rVV10 force constants by finite differences in our DFT code, 4 runs (303 to 305 atoms): 1,168 to 1,584 s each on 32 vCPUs (AMD EPYC).", "r²SCAN+rVV10 force constants by finite differences in our DFT code, 2 runs (1 to 2 atoms): 28 to 75 s each on 8 vCPUs (AMD EPYC).", "r²SCAN+rVV10 force constants by finite differences in our DFT code (304 atoms): 1,474 s on 16 vCPUs (AMD EPYC).", "single points of a molecule or a capped cluster in HSE06-D3(BJ), ωB97M-V, r²SCAN+rVV10, in a triple-zeta basis, in our DFT code, 5 runs (41 to 43 atoms): 48 to 211 s each on 16 vCPUs (AMD EPYC, Intel Xeon).", "single points of a molecule or a capped cluster in HSE06-D3(BJ), ωB97M-V, r²SCAN+rVV10, in a triple-zeta basis, in our DFT code, 2 runs (1 to 2 atoms): 4 to 5 s each on 8 vCPUs (AMD EPYC, Intel Xeon)."]}